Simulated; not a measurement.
{"formula": "NiSe4S2Br2", "space_group": "P-1", "property": "relaxed structure and formation energy", "method": {"name": "r²SCAN+rVV10", "program": "dft", "known_error": "On crystals of molecules or chains in our tests, it missed measured formation enthalpies by 0.07 eV per atom and volumes by 3% on average. Its competing phases and elements may have used any of our builds. Put on one zero, their energies agreed within 0.13 meV per atom in nine of ten, but about one magnetic run in fifty ended in another state."}, "notes": ["A learned potential took the relaxation's first steps, and DFT finished it. No distortion of lower symmetry was looked for, except any that an order of spins or orbitals brings, so the crystal may be unstable against one.", "The hull is built from a list of measured and predicted phases of these elements, in the same method. Most of those were relaxed by a learned potential and then loosely by DFT, which in a few left the potential's cell as it was.", "In our tests the cohesive energies of 22 transition metals missed by 0.4 eV per atom on average, and a compound carries its elements' errors in proportion.", "A label such as Se1 counts that element's sites, in the structure's order.", "Our list of phases has no other structure of this formula, so none was compared."], "caution": "Some of these results are doubtful; see the notes after them.", "structure": {"cell": {"a": 4.306, "b": 7.38, "c": 7.823, "alpha": 65.8, "beta": 86.45, "gamma": 81.07}, "sites": [["Ni", "1a", 0, 0, 0], ["Se", "2i", 0.0632, 0.5267, 0.7525], ["Se", "2i", 0.1512, 0.7427, 0.281], ["S", "2i", 0.1641, 0.2208, 0.4893], ["Br", "2i", 0.394, 0.8363, 0.878]], "relaxed_in": "r²SCAN+rVV10", "before_relaxation": {"source": "a calculated one, made by putting other elements into a structure from the Materials Project or the Crystallography Open Database and relaxing it with the learned potential PET-OMat", "space_group": "P-1", "cell": {"a": 5.096, "b": 7.601, "c": 8.043, "alpha": 64.31, "beta": 80.11, "gamma": 85.19}, "sites": [["Ni", "1a", 0, 0, 0], ["Se", "2i", 0.0513, 0.5242, 0.7458], ["Se", "2i", 0.1477, 0.7566, 0.2584], ["S", "2i", 0.1206, 0.2402, 0.4816], ["Br", "2i", 0.3431, 0.8845, 0.8461]]}}, "values": {"formation_energy_eV_per_atom": -0.136, "energy_above_hull_meV_per_atom": 95, "cohesive_energy_eV_per_atom": 2.9, "band_gap_eV": 0.91, "gap_is_direct": true, "least_direct_gap_eV": 0.91, "density_g_per_cm3": 4.44, "volume_Å3_per_atom": 24.89, "magnetic_order": "none", "dimensions_of_bonding": 1, "is_polar": false, "nearest_neighbours_Å": {"Se–S": 2.19, "Ni–Se": 2.29, "Ni–Br": 2.31}, "neighbours": {"Ni": "2 Se at 2.29 Å and 2 Br at 2.31 Å [NiSe₂Br₂ square, angles 84 to 96°]", "Se1": "1 S at 2.19 Å and 1 Se at 2.43 Å (S–Se–Se 99°)", "Se2": "1 S at 2.26 Å, 1 Ni at 2.29 Å and 1 Se at 2.43 Å", "S": "2 Se at 2.19 and 2.26 Å (99° apart)", "Br": "1 Ni at 2.31 Å"}, "lowest_mixture_of_other_formulas": [{"formula": "Se", "share_of_atoms": 0.444}, {"formula": "NiBr2", "space_group": "R-3m", "share_of_atoms": 0.333, "formation_energy_eV_per_atom": -0.695, "structure_is_from": "the Materials Project"}, {"formula": "S", "share_of_atoms": 0.222}], "energy_above_that_mixture_meV_per_atom": 95}, "notes_on_the_results": {"notes": ["The strongest bonds, judged by their lengths, form chains, and the shortest contact between those is Se–Br at 3.35 Å.", "The formation energy is relative to ferromagnetic fcc Ni, trigonal Se, orthorhombic S₈ and solid Br₂.", "No lower state came from starting with parallel spins.", "The band gap is direct, at the zone-boundary point k = (0.5, 0.5, 0.5). Here k is in the reciprocal axes of the conventional cell.", "At its size, the gap in r²SCAN+rVV10 is typically 20 to 40% too narrow, by our tests, and can be under half the real one."]}, "run_times": {"relaxation_and_ground_state": ["The learned potential PET-OMat, first guess at the structure, which DFT may not use (9 atoms): 10 s on 4 vCPUs (AMD EPYC).", "r²SCAN+rVV10 single point, 3 runs (9 atoms): from 8 s (60 k-points, light settings) to 51 s (60 k-points, spin-polarised, light settings) on 4 vCPUs, summing to 72 s.", "r²SCAN+rVV10 single point (9 atoms, 240 k-points): 3 s on one H100 GPU.", "r²SCAN+rVV10 relaxation, 2 runs (9 atoms): 16 s (96 k-points, 5 steps) and 37 s (45 k-points, 12 steps) on 16 vCPUs.", "r²SCAN+rVV10 relaxation (9 atoms, 180 k-points, 2 steps): 3 s on one H100 GPU.", "r²SCAN+rVV10 single point with band energies (9 atoms, 112 k-points, bands at 320 k-points): 20 s on 16 vCPUs (Intel Xeon Platinum 8223CL).", "r²SCAN+rVV10 single point with band energies (9 atoms, 112 k-points, bands at 60 k-points): 37 s on 4 vCPUs (Intel Xeon Platinum 8488C).", "Together these used 27 vCPU-minutes and 6 s of an H100."]}}